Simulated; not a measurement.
{"formula": "LaZnIn2", "space_group": "Cmcm", "property": "electric field gradients and quadrupole couplings", "method": {"name": "r²SCAN", "program": "dft", "known_error": "In our tests on 74 crystals, 83 quadrupole couplings of various elements lay typically 10% from the measured ones, and within 25% four times in five, though small ones can be far off."}, "notes": ["The gradients are for atoms at rest. Vzz is the tensor's principal value of largest size. A coupling is the size of eQVzz/h, for the isotope's tabulated quadrupole moment Q (Stone, IAEA, INDC(NDS)-0833, 2021). A site's number counts its element's sites in the structure's order.", "Spin–orbit coupling is left out, which can move the gradients at and beside In. In our tests it moved some heavy elements' by next to nothing, and Bi's in Bi₂Se₃ by over half."], "caution": "Some of these results are doubtful; see the notes after them.", "values": {"sites": {"La1": {"Vzz_1e21_V_per_m2": -7.08, "asymmetry": 0.55, "isotope": "139La", "quadrupole_coupling_size_MHz": 35.3, "highest_NQR_line_MHz": 7.32}, "La2": {"Vzz_1e21_V_per_m2": -2.18, "asymmetry": 0.16, "isotope": "139La", "quadrupole_coupling_size_MHz": 10.8, "highest_NQR_line_MHz": 2.32}, "Zn": {"Vzz_1e21_V_per_m2": 1.5, "asymmetry": 0.7, "isotope": "67Zn", "quadrupole_coupling_size_MHz": 4.42, "highest_NQR_line_MHz": 1.23}, "In1": {"Vzz_1e21_V_per_m2": 9.63, "asymmetry": 0.09, "Vzz_axis": "along a", "isotope": "115In", "quadrupole_coupling_size_MHz": 180, "highest_NQR_line_MHz": 29.9}, "In2": {"Vzz_1e21_V_per_m2": -5.9, "asymmetry": 0.63, "Vzz_axis": "along a", "isotope": "115In", "quadrupole_coupling_size_MHz": 110, "highest_NQR_line_MHz": 17.7}, "In3": {"Vzz_1e21_V_per_m2": -11.9, "asymmetry": 0.5, "Vzz_axis": "at 59° to its shortest bond (to Zn)", "isotope": "115In", "quadrupole_coupling_size_MHz": 222, "highest_NQR_line_MHz": 36.2}}}, "structure": {"cell": {"a": 4.696, "b": 17.526, "c": 9.706}, "sites": [["La", "4a", 0, 0, 0], ["La", "4c", 0, 0.1954, 0.25], ["Zn", "8f", 0, 0.3544, 0.5263], ["In", "4c", 0, 0.3978, 0.25], ["In", "4c", 0, 0.5566, 0.25], ["In", "8f", 0, 0.1929, 0.5948]], "relaxed_in": "r²SCAN", "starting_structure": "a calculated one from the Alexandria database"}, "ground_state": {"method": "r²SCAN", "program": "dft", "energy_above_hull_meV_per_atom": 28, "magnetic_order": "none"}, "notes_on_the_results": {"notes": ["By Löwdin's projections, In1's p orbital along the axis of Vzz holds 0.65 electrons, and the two across it 0.84 each on average; In2's p orbital along the axis of Vzz holds 0.94 electrons, and the two across it 0.88 each on average; In3's p orbital along the axis of Vzz holds 0.94 electrons, and the two across it 0.77 each on average. These counts move charge from anions to cations, so they compare only between sites with like neighbours, and to about 0.03 electron. In our tests an imbalance of under 0.2 electron followed the gradient poorly.", "At La1, La2 and Zn, a coarser mesh of k-points may change the gradient by up to a quarter, or by 0.04 × 10²¹ V/m² where it is small."]}, "run_times": {"this_property": ["r²SCAN single point with electric field gradients, 2 runs (16 atoms): 23 s (270 k-points) and 27 s (540 k-points) on 16 vCPUs (AMD EPYC).", "r²SCAN single point (16 atoms, 270 k-points): 31 s on 16 vCPUs (AMD EPYC).", "Together these used 22 vCPU-minutes."]}}